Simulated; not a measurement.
{"formula": "Ca3ZrSi2O9", "space_group": "P2_1/c", "property": "relaxed structure and ground state", "method": {"name": "BLYP", "program": "dft", "in_general": "The crystal is relaxed with density functional theory in a plane-wave PAW code, using BLYP, a GGA functional, with spin. DFT starts from a learned potential's guess (PET-MAD or PET-OMat) where that lies near the starting structure, and from the starting structure too where the guess goes far. A few collinear magnetic orders are tried wherever a moment survives, and the relaxation keeps the starting symmetry unless such an order lowers it. All this is at 0 K, for perfectly ordered crystals, without zero-point energy, spin–orbit coupling, a Hubbard U or long-range dispersion forces."}, "values": {"volume_Å3_per_atom": 13.73, "density_g_per_cm3": 3.32, "formation_energy_eV_per_atom": -3.268, "band_gap_eV": 4.53, "least_direct_gap_eV": 4.58, "magnetic_order": "none"}, "structure": {"cell": {"a": 7.467, "b": 10.43, "c": 10.576, "beta": 91.06}, "sites": [["Ca", "4e", 0.1188, 0.1772, 0.0904], ["Ca", "4e", 0.3653, 0.0751, 0.3845], ["Ca", "4e", 0.3725, 0.6967, 0.4011], ["Zr", "4e", 0.1239, 0.5618, 0.1162], ["Si", "4e", 0.1659, 0.6248, 0.6803], ["Si", "4e", 0.403, 0.135, 0.8119], ["O", "4e", 0.083, 0.0018, 0.2496], ["O", "4e", 0.0956, 0.1091, 0.5092], ["O", "4e", 0.1081, 0.7359, 0.2412], ["O", "4e", 0.1395, 0.6239, 0.5286], ["O", "4e", 0.308, 0.4977, 0.2629], ["O", "4e", 0.3421, 0.607, 0.0165], ["O", "4e", 0.3574, 0.236, 0.2288], ["O", "4e", 0.3796, 0.165, 0.9612], ["O", "4e", 0.3819, 0.6058, 0.7233]], "relaxed_in": "BLYP", "starting_structure": "a measured one from the Crystallography Open Database", "before_relaxation": {"space_group": "P2_1/c", "cell": {"a": 7.36, "b": 10.177, "c": 10.451, "beta": 90.87}, "sites": [["Ca", "4e", 0.1198, 0.1744, 0.0884], ["Ca", "4e", 0.3699, 0.0807, 0.3845], ["Ca", "4e", 0.3753, 0.693, 0.4006], ["Zr", "4e", 0.1245, 0.5629, 0.1148], ["Si", "4e", 0.166, 0.624, 0.6811], ["Si", "4e", 0.4, 0.135, 0.8074], ["O", "4e", 0.0825, 0.0033, 0.2541], ["O", "4e", 0.0976, 0.1113, 0.5056], ["O", "4e", 0.1069, 0.7366, 0.2432], ["O", "4e", 0.1391, 0.6206, 0.531], ["O", "4e", 0.3119, 0.501, 0.2603], ["O", "4e", 0.3404, 0.609, 0.0117], ["O", "4e", 0.3557, 0.2356, 0.2253], ["O", "4e", 0.3791, 0.1636, 0.9566], ["O", "4e", 0.3824, 0.6058, 0.7243]]}}, "measured": ["Measured at an unlisted temperature: a = 7.360 Å, b = 10.177 Å, c = 10.451 Å and β = 90.87° (Journal of Solid State Chemistry, 1995; COD 9012205). The relaxed volume is 5.2% larger. In the measured cell, the relaxed fractional coordinates put every atom within 0.07 Å of its measured place."], "notes_on_the_results": {"notes": ["Relaxed Ca₃ZrSi₂O₉: space group P2_1/c, 60 atoms in the primitive cell, 13.73 Å³ per atom, 3.32 g/cm³", "Neighbours: Ca1 has 7 O (6 at 2.35 to 2.56 and 1 at 3.21 Å) [1 more O at 3.80 Å]. Ca2 has 8 O at 2.35 to 3.03 Å. Ca3 has 7 O at 2.35 to 2.79 Å. Zr has 6 O at 2.01 to 2.25 Å [ZrO₆ octahedron, uneven bonds, angles 78 to 104°]. Si1 and Si2 have 4 O at 1.61 to 1.68 Å [SiO₄ tetrahedron, angles 99 to 116°]. O1 and O3 have 1 Si at 1.64 to 1.65 Å, 1 Zr at 2.21 to 2.25 Å (Si–O–Zr 118 to 142°) and 2 Ca at 2.50 to 2.64 Å. O2 has 2 Zr at 2.12 and 2.15 Å (102° apart) and 2 Ca at 2.39 and 2.45 Å. O4 has 1 Si at 1.61 Å and 3 Ca (2 at 2.35 and 1 at 3.21 Å). O5 has 1 Si at 1.64 Å, 1 Zr at 2.16 Å (Si–O–Zr 139°) and 2 Ca at 2.58 and 3.03 Å. O6 has 1 Zr at 2.01 Å and 3 Ca (1 at 2.37, 1 at 2.40 and 1 at 2.43 Å). O7 has 1 Si at 1.64 Å and 3 Ca (1 at 2.35, 1 at 2.37 and 1 at 2.50 Å). O8 has 1 Si at 1.62 Å and 3 Ca (1 at 2.36, 1 at 2.40 and 1 at 2.83 Å). O9 has 2 Si at 1.68 Å (147° apart) and 2 Ca at 2.55 and 2.79 Å. The shortest Ca–Si distance is 3.13 Å, Si–Si 3.22 Å, Zr–Zr 3.31 Å, Zr–Si 3.35 Å, Ca–Zr 3.38 Å and Ca–Ca 3.51 Å.", "Formation energy: −3.268 eV per atom, from fcc Ca (space group Fm-3m), hcp Zr (space group P6_3/mmc), Si (space group Fd-3m) and O₂ molecules.", "Magnetism: no moments survive from a start with parallel spins.", "Band gap (BLYP): 4.53 eV, indirect, from a point near k = (0.5, 0.3, 0) to Γ. The least direct gap is 4.58 eV, at a point near k = (0.5, 0.33, 0). Here k is in the reciprocal axes of the conventional cell."]}, "run_times": {"this_calculation": ["The learned potential PET-MAD, first guess at the structure, which DFT may not use (60 atoms): 19 s on 4 vCPUs (AMD EPYC).", "BLYP single point, 2 runs (60 atoms): 36 s (12 k-points, spin-polarised) and 53 s (54 k-points) on 16 vCPUs.", "BLYP relaxation (60 atoms, 12 k-points, 7 steps): 18 s on 16 vCPUs (AMD EPYC).", "BLYP single point with band energies, 2 runs (60 atoms, 12 k-points): 24 s (bands at 15 k-points) and 31 s (bands at 60 k-points) on 16 vCPUs.", "Together these used 44 vCPU-minutes."]}}